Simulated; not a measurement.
{"material": "amorphous Al₀.₇Sc₀.₃O₁.₅ on 4H-SiC", "family": "amorphous insulators on GaN and silicon carbide", "design": {"channel": "4H-SiC", "host": "Al", "guest": "Sc", "share": 0.3, "nitrogen": 0}, "what": "one periodic stack of amorphous Al₀.₇Sc₀.₃O₁.₅ and 4H-SiC(0001), with two interfaces", "formula": "Al31Sc13C120H24O78Si120", "method": "Quenched from the melt with the learned potential PET-MAD, and partly relaxed in r²SCAN with the channel's inner planes held. The barriers use this stack's line-up, HSE06 edges for the channel, and dielectric-dependent PBE0 edges for the vibrating glass. The channel is two mirrored halves, whose backs are capped with hydrogen and face each other across a gap.", "check_against_measurements": {"summary": "Barriers for holes were compared with 18 photoemission values from three groups, mostly of simple oxides on GaN. A change of insulator within one group's values was 0.63 eV off, against 1.03 eV for predicting no change, but among the metal oxides alone it was hardly better than predicting no change. Barriers for electrons failed the same check (1.6 eV off, no better than no change), and oxynitrides, the interface's own dipole and the other properties are unchecked.", "properties": {"barrier for holes": {"bar": "missed, with an error in a change of 0.63 eV, where 0.5 was allowed and predicting no change gives 1.03", "least_change_taken_as_resolved": "0.65 eV"}}, "failed": {"barrier for electrons": "an error in a change of 1.63 eV, against a bar of 0.50 and 1.60 for predicting no change"}}, "known_limit": "Against 12 measured cases on GaN and SiC, ten of this method's conduction edges were within about 0.8 eV, as often high as low. MgO's was about 3 eV too low, and that of an oxide of Al and Ti 1.5 eV too high. So a change in the barrier for electrons between insulators was no better than predicting none.", "caveats": ["By our own rule, a cell is partly crystallised if its cations' strongest Bragg peak is over half a perfect crystal's. Glassy ones have 0.15 to 0.4 of it, and some lie between.", "The hybrid's gaps of these glasses can miss those of real films by about 2 eV either way. Silica's is 9.9 eV against a measured 8.9 (Afanas'ev and Stesmans, 2000), and MgO's barriers on GaN are 2.3 eV for holes and 0.1 for electrons, against a measured 1.2 and 2.8 (Supardan and colleagues, 2019)."], "against_photoemission": "This very pair wasn't compared. In the check's Al₂O₃ on 4H-SiC, the insulator's conduction edge over the channel's valence edge is 0.82 eV below one group's measured value, and the barrier for holes is 0.71 eV above one group's measured value. This design may miss by another amount.", "quench_ps": 13.8, "partly_crystallised": false, "strongest_bragg_peak_of_the_cations": 0.265, "barriers_ev": {"electrons": 1.45, "holes": 2.191}, "r2scan_gap_at_one_k_point_ev": 2.548, "largest_force_left_ev_angstrom": 0.122, "structure_from_learned_potential": {"lattice_angstrom": [[9.228, 5.328, 0.0], [-9.228, 5.328, 0.0], [0.0, 0.0, 44.997]], "sites_fractional": [["Si", 0.0001, 0.499, 0.6087], ["Si", 0.1679, 0.8375, 0.6097], ["Si", 0.0015, 0.9994, 0.6088], ["Si", 0.1666, 0.3386, 0.6093], ["Si", 0.3318, 0.6675, 0.6087], ["Si", 0.3366, 0.1685, 0.6081], ["Si", 0.4944, 0.497, 0.6103], ["Si", 0.6706, 0.8364, 0.6098], ["Si", 0.5001, 0.0022, 0.609], ["Si", 0.6672, 0.3335, 0.6076], ["Si", 0.8344, 0.6669, 0.6084], ["Si", 0.8297, 0.1631, 0.6098], ["C", 0.1653, 0.6684, 0.5955], ["C", 0.3339, 0.0008, 0.5947], ["C", 0.1682, 0.17, 0.5961], ["C", 0.3326, 0.5023, 0.5947], ["C", 0.5012, 0.8345, 0.5962], ["C", 0.5012, 0.3348, 0.5948], ["C", 0.6652, 0.6656, 0.5966], ["C", 0.8356, 0.0004, 0.5949], ["C", 0.6656, 0.1666, 0.5947], ["C", 0.8346, 0.5004, 0.595], ["C", 0.0005, 0.833, 0.5948], ["C", 0.9978, 0.3321, 0.5957], ["Si", 0.1662, 0.667, 0.5532], ["Si", 0.3335, 0.0, 0.5529], ["Si", 0.1667, 0.1675, 0.5534], ["Si", 0.3333, 0.5005, 0.553], ["Si", 0.5003, 0.8335, 0.5535], ["Si", 0.5, 0.3335, 0.5529], ["Si", 0.6661, 0.6665, 0.5537], ["Si", 0.8339, 0.0001, 0.5531], ["Si", 0.6662, 0.1664, 0.5529], ["Si", 0.8338, 0.5001, 0.5528], ["Si", 0.0001, 0.8332, 0.5529], ["Si", 0.9995, 0.3329, 0.5533], ["C", 0.1667, 0.5, 0.5392], ["C", 0.3333, 0.8333, 0.5392], ["C", 0.1667, 1.0, 0.5392], ["C", 0.3333, 0.3333, 0.5392], ["C", 0.5, 0.6667, 0.5392], ["C", 0.5, 0.1667, 0.5392], ["C", 0.6667, 0.5, 0.5392], ["C", 0.8333, 0.8333, 0.5392], ["C", 0.6667, 1.0, 0.5392], ["C", 0.8333, 0.3333, 0.5392], ["C", 0.0, 0.6667, 0.5392], ["C", 0.0, 0.1667, 0.5392], ["Si", 0.1667, 0.5, 0.4971], ["Si", 0.3333, 0.8333, 0.4971], ["Si", 0.1667, 1.0, 0.4971], ["Si", 0.3333, 0.3333, 0.4971], ["Si", 0.5, 0.6667, 0.4971], ["Si", 0.5, 0.1667, 0.4971], ["Si", 0.6667, 0.5, 0.4971], ["Si", 0.8333, 0.8333, 0.4971], ["Si", 0.6667, 1.0, 0.4971], ["Si", 0.8333, 0.3333, 0.4971], ["Si", 0.0, 0.6667, 0.4971], ["Si", 0.0, 0.1667, 0.4971], ["C", 0.1667, 0.6667, 0.4831], ["C", 0.3333, 0.0, 0.4831], ["C", 0.1667, 0.1667, 0.4831], ["C", 0.3333, 0.5, 0.4831], ["C", 0.5, 0.8333, 0.4831], ["C", 0.5, 0.3333, 0.4831], ["C", 0.6667, 0.6667, 0.4831], ["C", 0.8333, 0.0, 0.4831], ["C", 0.6667, 0.1667, 0.4831], ["C", 0.8333, 0.5, 0.4831], ["C", 0.0, 0.8333, 0.4831], ["C", 0.0, 0.3333, 0.4831], ["Si", 0.1667, 0.6667, 0.4411], ["Si", 0.3333, 0.0, 0.4411], ["Si", 0.1667, 0.1667, 0.4411], ["Si", 0.3333, 0.5, 0.4411], ["Si", 0.5, 0.8333, 0.4411], ["Si", 0.5, 0.3333, 0.4411], ["Si", 0.6667, 0.6667, 0.4411], ["Si", 0.8333, 0.0, 0.4411], ["Si", 0.6667, 0.1667, 0.4411], ["Si", 0.8333, 0.5, 0.4411], ["Si", 0.0, 0.8333, 0.4411], ["Si", 0.0, 0.3333, 0.4411], ["C", 1.0, 0.5, 0.4273], ["C", 0.1667, 0.8333, 0.4273], ["C", 0.0, 0.0, 0.4273], ["C", 0.1667, 0.3333, 0.4273], ["C", 0.3333, 0.6667, 0.4273], ["C", 0.3333, 0.1667, 0.4273], ["C", 0.5, 0.5, 0.4273], ["C", 0.6667, 0.8333, 0.4273], ["C", 0.5, 1.0, 0.4273], ["C", 0.6667, 0.3333, 0.4273], ["C", 0.8333, 0.6667, 0.4273], ["C", 0.8333, 0.1667, 0.4273], ["Si", 1.0, 0.5, 0.3852], ["Si", 0.1667, 0.8333, 0.3852], ["Si", 0.0, 0.0, 0.3852], ["Si", 0.1667, 0.3333, 0.3852], ["Si", 0.3333, 0.6667, 0.3852], ["Si", 0.3333, 0.1667, 0.3852], ["Si", 0.5, 0.5, 0.3852], ["Si", 0.6667, 0.8333, 0.3852], ["Si", 0.5, 1.0, 0.3852], ["Si", 0.6667, 0.3333, 0.3852], ["Si", 0.8333, 0.6667, 0.3852], ["Si", 0.8333, 0.1667, 0.3852], ["C", 0.1667, 0.6667, 0.3712], ["C", 0.3333, 0.0, 0.3712], ["C", 0.1667, 0.1667, 0.3712], ["C", 0.3333, 0.5, 0.3712], ["C", 0.5, 0.8333, 0.3712], ["C", 0.5, 0.3333, 0.3712], ["C", 0.6667, 0.6667, 0.3712], ["C", 0.8333, 0.0, 0.3712], ["C", 0.6667, 0.1667, 0.3712], ["C", 0.8333, 0.5, 0.3712], ["C", 0.0, 0.8333, 0.3712], ["C", 0.0, 0.3333, 0.3712], ["H", 0.1667, 0.6667, 0.3474], ["H", 0.3333, 0.0, 0.3474], ["H", 0.1667, 0.1667, 0.3474], ["H", 0.3333, 0.5, 0.3474], ["H", 0.5, 0.8333, 0.3474], ["H", 0.5, 0.3333, 0.3474], ["H", 0.6667, 0.6667, 0.3474], ["H", 0.8333, 0.0, 0.3474], ["H", 0.6667, 0.1667, 0.3474], ["H", 0.8333, 0.5, 0.3474], ["H", 0.0, 0.8333, 0.3474], ["H", 0.0, 0.3333, 0.3474], ["Si", 0.9996, 0.502, 0.9977], ["Si", 0.1689, 0.8416, 0.9966], ["Si", 0.0006, 0.0019, 0.9996], ["Si", 0.1665, 0.3386, 0.0003], ["Si", 0.3397, 0.6688, 0.9983], ["Si", 0.336, 0.1721, 0.9982], ["Si", 0.5022, 0.503, 0.9999], ["Si", 0.6654, 0.8377, 0.0026], ["Si", 0.5025, 0.0056, 0.9984], ["Si", 0.6727, 0.3378, 0.0005], ["Si", 0.8379, 0.6708, 0.0008], ["Si", 0.834, 0.1659, 0.0012], ["C", 0.1697, 0.6706, 0.0106], ["C", 0.3356, 0.005, 0.0122], ["C", 0.1679, 0.1691, 0.0128], ["C", 0.3365, 0.5029, 0.0142], ["C", 0.4987, 0.8374, 0.014], ["C", 0.5026, 0.3366, 0.0129], ["C", 0.6674, 0.6694, 0.0138], ["C", 0.8356, 0.0013, 0.0147], ["C", 0.6685, 0.1685, 0.0144], ["C", 0.8367, 0.5037, 0.0142], ["C", 0.004, 0.8383, 0.0138], ["C", 0.9982, 0.3355, 0.0138], ["Si", 0.1672, 0.6676, 0.0545], ["Si", 0.3335, 0.0007, 0.055], ["Si", 0.167, 0.1667, 0.0554], ["Si", 0.334, 0.5007, 0.0559], ["Si", 0.4989, 0.834, 0.0559], ["Si", 0.5, 0.3336, 0.0556], ["Si", 0.6664, 0.6666, 0.0561], ["Si", 0.8341, 0.0004, 0.0565], ["Si", 0.6668, 0.1668, 0.0561], ["Si", 0.8344, 0.5004, 0.0559], ["Si", 0.0014, 0.8345, 0.0557], ["Si", 0.9994, 0.3341, 0.0558], ["C", 0.1667, 0.5, 0.0698], ["C", 0.3333, 0.8333, 0.0698], ["C", 0.1667, 1.0, 0.0698], ["C", 0.3333, 0.3333, 0.0698], ["C", 0.5, 0.6667, 0.0698], ["C", 0.5, 0.1667, 0.0698], ["C", 0.6667, 0.5, 0.0698], ["C", 0.8333, 0.8333, 0.0698], ["C", 0.6667, 1.0, 0.0698], ["C", 0.8333, 0.3333, 0.0698], ["C", 0.0, 0.6667, 0.0698], ["C", 0.0, 0.1667, 0.0698], ["Si", 0.1667, 0.5, 0.1119], ["Si", 0.3333, 0.8333, 0.1119], ["Si", 0.1667, 1.0, 0.1119], ["Si", 0.3333, 0.3333, 0.1119], ["Si", 0.5, 0.6667, 0.1119], ["Si", 0.5, 0.1667, 0.1119], ["Si", 0.6667, 0.5, 0.1119], ["Si", 0.8333, 0.8333, 0.1119], ["Si", 0.6667, 1.0, 0.1119], ["Si", 0.8333, 0.3333, 0.1119], ["Si", 0.0, 0.6667, 0.1119], ["Si", 0.0, 0.1667, 0.1119], ["C", 0.1667, 0.6667, 0.1259], ["C", 0.3333, 0.0, 0.1259], ["C", 0.1667, 0.1667, 0.1259], ["C", 0.3333, 0.5, 0.1259], ["C", 0.5, 0.8333, 0.1259], ["C", 0.5, 0.3333, 0.1259], ["C", 0.6667, 0.6667, 0.1259], ["C", 0.8333, 0.0, 0.1259], ["C", 0.6667, 0.1667, 0.1259], ["C", 0.8333, 0.5, 0.1259], ["C", 0.0, 0.8333, 0.1259], ["C", 0.0, 0.3333, 0.1259], ["Si", 0.1667, 0.6667, 0.1679], ["Si", 0.3333, 0.0, 0.1679], ["Si", 0.1667, 0.1667, 0.1679], ["Si", 0.3333, 0.5, 0.1679], ["Si", 0.5, 0.8333, 0.1679], ["Si", 0.5, 0.3333, 0.1679], ["Si", 0.6667, 0.6667, 0.1679], ["Si", 0.8333, 0.0, 0.1679], ["Si", 0.6667, 0.1667, 0.1679], ["Si", 0.8333, 0.5, 0.1679], ["Si", 0.0, 0.8333, 0.1679], ["Si", 0.0, 0.3333, 0.1679], ["C", 1.0, 0.5, 0.1817], ["C", 0.1667, 0.8333, 0.1817], ["C", 0.0, 0.0, 0.1817], ["C", 0.1667, 0.3333, 0.1817], ["C", 0.3333, 0.6667, 0.1817], ["C", 0.3333, 0.1667, 0.1817], ["C", 0.5, 0.5, 0.1817], ["C", 0.6667, 0.8333, 0.1817], ["C", 0.5, 1.0, 0.1817], ["C", 0.6667, 0.3333, 0.1817], ["C", 0.8333, 0.6667, 0.1817], ["C", 0.8333, 0.1667, 0.1817], ["Si", 1.0, 0.5, 0.2238], ["Si", 0.1667, 0.8333, 0.2238], ["Si", 0.0, 0.0, 0.2238], ["Si", 0.1667, 0.3333, 0.2238], ["Si", 0.3333, 0.6667, 0.2238], ["Si", 0.3333, 0.1667, 0.2238], ["Si", 0.5, 0.5, 0.2238], ["Si", 0.6667, 0.8333, 0.2238], ["Si", 0.5, 1.0, 0.2238], ["Si", 0.6667, 0.3333, 0.2238], ["Si", 0.8333, 0.6667, 0.2238], ["Si", 0.8333, 0.1667, 0.2238], ["C", 0.1667, 0.6667, 0.2378], ["C", 0.3333, 0.0, 0.2378], ["C", 0.1667, 0.1667, 0.2378], ["C", 0.3333, 0.5, 0.2378], ["C", 0.5, 0.8333, 0.2378], ["C", 0.5, 0.3333, 0.2378], ["C", 0.6667, 0.6667, 0.2378], ["C", 0.8333, 0.0, 0.2378], ["C", 0.6667, 0.1667, 0.2378], ["C", 0.8333, 0.5, 0.2378], ["C", 0.0, 0.8333, 0.2378], ["C", 0.0, 0.3333, 0.2378], ["H", 0.1667, 0.6667, 0.2616], ["H", 0.3333, 0.0, 0.2616], ["H", 0.1667, 0.1667, 0.2616], ["H", 0.3333, 0.5, 0.2616], ["H", 0.5, 0.8333, 0.2616], ["H", 0.5, 0.3333, 0.2616], ["H", 0.6667, 0.6667, 0.2616], ["H", 0.8333, 0.0, 0.2616], ["H", 0.6667, 0.1667, 0.2616], ["H", 0.8333, 0.5, 0.2616], ["H", 0.0, 0.8333, 0.2616], ["H", 0.0, 0.3333, 0.2616], ["Al", 0.8365, 0.4984, 0.6614], ["O", 0.9846, 0.9006, 0.7823], ["O", 0.272, 0.335, 0.9187], ["O", 0.6474, 0.0684, 0.7978], ["Sc", 0.3349, 0.8289, 0.6753], ["O", 0.1978, 0.1965, 0.8082], ["O", 0.1947, 0.7996, 0.7418], ["O", 0.5375, 0.3539, 0.9087], ["O", 0.7216, 0.7578, 0.9237], ["O", 0.3789, 0.4061, 0.8593], ["Sc", 0.2192, 0.4887, 0.9321], ["Al", 0.1793, 0.0206, 0.6667], ["O", 0.0404, 0.9222, 0.7007], ["O", 0.4298, 0.6117, 0.9109], ["Al", 0.9005, 0.4438, 0.9273], ["O", 0.8758, 0.9289, 0.8362], ["Al", 0.0214, 0.0916, 0.7063], ["O", 0.1744, 0.3635, 0.6457], ["Al", 0.3289, 0.3547, 0.6715], ["O", 0.5202, 0.0254, 0.9621], ["O", 0.3103, 0.6646, 0.6452], ["O", 0.4298, 0.2063, 0.8299], ["O", 0.2355, 0.9371, 0.7999], ["Al", 0.5132, 0.5548, 0.7754], ["O", 0.6308, 0.943, 0.7458], ["Al", 0.4226, 0.345, 0.9378], ["O", 0.6791, 0.3438, 0.6447], ["O", 0.4581, 0.6526, 0.7446], ["O", 0.3637, 0.5139, 0.803], ["O", 0.6826, 0.3308, 0.9644], ["Al", 0.5809, 0.7898, 0.7205], ["O", 0.1588, 0.6328, 0.6938], ["Al", 0.6024, 0.8913, 0.785], ["O", 0.9494, 0.5829, 0.7535], ["Sc", 0.5232, 0.1861, 0.6745], ["Al", 0.1791, 0.5137, 0.6679], ["O", 0.1626, 0.354, 0.9653], ["O", 0.237, 0.0814, 0.7493], ["O", 0.6046, 0.8234, 0.8681], ["Al", 0.3763, 0.3524, 0.8207], ["O", 0.7632, 0.3662, 0.8008], ["O", 0.4689, 0.475, 0.6456], ["O", 0.0423, 0.1855, 0.7375], ["Al", 0.2515, 0.2647, 0.8833], ["O", 0.4465, 0.8194, 0.8095], ["O", 0.8381, 0.0024, 0.6926], ["Al", 0.2998, 0.6258, 0.8159], ["O", 0.3476, 0.6528, 0.8543], ["O", 0.5618, 0.2007, 0.746], ["O", 0.69, 0.8532, 0.646], ["Al", 0.2978, 0.4894, 0.7334], ["O", 0.9957, 0.4979, 0.9613], ["Al", 0.6657, 0.1215, 0.734], ["O", 0.9849, 0.0007, 0.9622], ["O", 0.6609, 0.6243, 0.8717], ["Al", 0.684, 0.4888, 0.8885], ["O", 0.8454, 0.6711, 0.9656], ["Sc", 0.7971, 0.8586, 0.8804], ["Sc", 0.4819, 0.1923, 0.8719], ["Al", 0.8341, 0.8071, 0.8058], ["O", 0.8398, 0.6572, 0.6455], ["O", 0.846, 0.2, 0.8465], ["O", 0.3407, 0.1657, 0.6449], ["O", 0.5573, 0.457, 0.8038], ["Sc", 0.16, 0.0032, 0.9312], ["O", 0.1341, 0.4768, 0.7448], ["Al", 0.5418, 0.6847, 0.9424], ["O", 0.2877, 0.4721, 0.694], ["O", 0.9895, 0.8665, 0.908], ["O", 0.4663, 0.0018, 0.8556], ["O", 0.5065, 0.5077, 0.9617], ["Al", 0.6765, 0.1764, 0.9488], ["O", 0.5223, 0.8511, 0.6903], ["Al", 0.1004, 0.6165, 0.7319], ["O", 0.652, 0.1284, 0.6946], ["Sc", 0.0585, 0.726, 0.7893], ["O", 0.1439, 0.6207, 0.8049], ["O", 0.3681, 0.6639, 0.9621], ["O", 0.1822, 0.8609, 0.6461], ["Sc", 0.0035, 0.1459, 0.8293], ["O", 0.3388, 0.187, 0.961], ["Al", 0.4806, 0.6106, 0.8731], ["O", 0.0125, 0.9834, 0.6449], ["Al", 0.9978, 0.2945, 0.7567], ["O", 0.7617, 0.261, 0.9154], ["Al", 0.8645, 0.7191, 0.9294], ["O", 0.3174, 0.009, 0.6934], ["O", 0.6216, 0.4937, 0.747], ["O", 0.8371, 0.0351, 0.9081], ["Al", 0.7121, 0.4733, 0.8227], ["O", 0.6633, 0.7612, 0.7881], ["Sc", 0.4377, 0.0386, 0.8125], ["O", 0.08, 0.2115, 0.8696], ["O", 0.8513, 0.6524, 0.813], ["Al", 0.6918, 0.0091, 0.671], ["Al", 0.8003, 0.2292, 0.8109], ["O", 0.4808, 0.3527, 0.6954], ["O", 0.7846, 0.4989, 0.6974], ["Al", 0.8215, 0.9792, 0.9451], ["Al", 0.1884, 0.9392, 0.7245], ["O", 0.9947, 0.495, 0.6465], ["O", 0.6818, 0.3875, 0.8578], ["O", 0.5, 0.006, 0.646], ["O", 0.8409, 0.5594, 0.9114], ["O", 0.6727, 0.7018, 0.7031], ["Sc", 0.758, 0.4104, 0.7573], ["O", 0.3531, 0.3892, 0.7544], ["O", 0.8151, 0.1387, 0.9639], ["O", 0.6613, 0.8464, 0.9658], ["O", 0.8094, 0.1473, 0.645], ["O", 0.0397, 0.4321, 0.907], ["Al", 0.1626, 0.0436, 0.7861], ["Al", 0.4731, 0.843, 0.8511], ["Sc", 0.836, 0.828, 0.6738], ["O", 0.8322, 0.2733, 0.7438], ["O", 0.2843, 0.119, 0.892], ["O", 0.1869, 0.1805, 0.6853], ["Sc", 0.4179, 0.2645, 0.7382], ["Al", 0.642, 0.5248, 0.7085], ["O", 0.958, 0.2451, 0.7941], ["Sc", 0.9091, 0.23, 0.8885], ["O", 0.1685, 0.8692, 0.9608]]}, "structure_after_r2scan": {"lattice_angstrom": [[9.228, 5.328, 0.0], [-9.228, 5.328, 0.0], [0.0, 0.0, 44.997]], "sites_fractional": [["Si", 0.9991, 0.497, 0.609], ["Si", 0.1669, 0.8351, 0.6097], ["Si", 0.0004, 0.9972, 0.6091], ["Si", 0.1653, 0.3356, 0.6093], ["Si", 0.3305, 0.6646, 0.6088], ["Si", 0.3351, 0.1663, 0.6082], ["Si", 0.4932, 0.4944, 0.6105], ["Si", 0.6695, 0.8342, 0.6099], ["Si", 0.4989, 0.9999, 0.6091], ["Si", 0.666, 0.3313, 0.6077], ["Si", 0.8332, 0.6648, 0.6085], ["Si", 0.8286, 0.1611, 0.6102], ["C", 0.1645, 0.6664, 0.5956], ["C", 0.3329, 0.9991, 0.5948], ["C", 0.167, 0.1676, 0.5961], ["C", 0.3318, 0.5, 0.5948], ["C", 0.5, 0.8324, 0.5964], ["C", 0.5001, 0.3326, 0.595], ["C", 0.664, 0.6637, 0.5967], ["C", 0.8349, 0.9989, 0.5951], ["C", 0.6649, 0.1648, 0.5948], ["C", 0.8335, 0.4986, 0.595], ["C", 0.9994, 0.831, 0.5949], ["C", 0.9968, 0.3301, 0.5958], ["Si", 0.1659, 0.6667, 0.5533], ["Si", 0.3334, 0.9998, 0.553], ["Si", 0.1665, 0.167, 0.5534], ["Si", 0.3332, 0.5001, 0.5531], ["Si", 0.5001, 0.8331, 0.5536], ["Si", 0.4999, 0.3331, 0.5531], ["Si", 0.6658, 0.6661, 0.5538], ["Si", 0.8339, 0.9999, 0.5533], ["Si", 0.6661, 0.166, 0.5531], ["Si", 0.8336, 0.4998, 0.5529], ["Si", 0.9999, 0.8327, 0.5531], ["Si", 0.9992, 0.3324, 0.5535], ["C", 0.1667, 0.5, 0.5392], ["C", 0.3333, 0.8333, 0.5392], ["C", 0.1667, 1.0, 0.5392], ["C", 0.3333, 0.3333, 0.5392], ["C", 0.5, 0.6667, 0.5392], ["C", 0.5, 0.1667, 0.5392], ["C", 0.6667, 0.5, 0.5392], ["C", 0.8333, 0.8333, 0.5392], ["C", 0.6667, 1.0, 0.5392], ["C", 0.8333, 0.3333, 0.5392], ["C", 0.0, 0.6667, 0.5392], ["C", 0.0, 0.1667, 0.5392], ["Si", 0.1667, 0.5, 0.4971], ["Si", 0.3333, 0.8333, 0.4971], ["Si", 0.1667, 1.0, 0.4971], ["Si", 0.3333, 0.3333, 0.4971], ["Si", 0.5, 0.6667, 0.4971], ["Si", 0.5, 0.1667, 0.4971], ["Si", 0.6667, 0.5, 0.4971], ["Si", 0.8333, 0.8333, 0.4971], ["Si", 0.6667, 1.0, 0.4971], ["Si", 0.8333, 0.3333, 0.4971], ["Si", 0.0, 0.6667, 0.4971], ["Si", 0.0, 0.1667, 0.4971], ["C", 0.1667, 0.6667, 0.4831], ["C", 0.3333, 0.0, 0.4831], ["C", 0.1667, 0.1667, 0.4831], ["C", 0.3333, 0.5, 0.4831], ["C", 0.5, 0.8333, 0.4831], ["C", 0.5, 0.3333, 0.4831], ["C", 0.6667, 0.6667, 0.4831], ["C", 0.8333, 0.0, 0.4831], ["C", 0.6667, 0.1667, 0.4831], ["C", 0.8333, 0.5, 0.4831], ["C", 0.0, 0.8333, 0.4831], ["C", 0.0, 0.3333, 0.4831], ["Si", 0.1667, 0.6667, 0.4411], ["Si", 0.3333, 0.0, 0.4411], ["Si", 0.1667, 0.1667, 0.4411], ["Si", 0.3333, 0.5, 0.4411], ["Si", 0.5, 0.8333, 0.4411], ["Si", 0.5, 0.3333, 0.4411], ["Si", 0.6667, 0.6667, 0.4411], ["Si", 0.8333, 0.0, 0.4411], ["Si", 0.6667, 0.1667, 0.4411], ["Si", 0.8333, 0.5, 0.4411], ["Si", 0.0, 0.8333, 0.4411], ["Si", 0.0, 0.3333, 0.4411], ["C", 1.0, 0.5, 0.4273], ["C", 0.1667, 0.8333, 0.4273], ["C", 0.0, 0.0, 0.4273], ["C", 0.1667, 0.3333, 0.4273], ["C", 0.3333, 0.6667, 0.4273], ["C", 0.3333, 0.1667, 0.4273], ["C", 0.5, 0.5, 0.4273], ["C", 0.6667, 0.8333, 0.4273], ["C", 0.5, 1.0, 0.4273], ["C", 0.6667, 0.3333, 0.4273], ["C", 0.8333, 0.6667, 0.4273], ["C", 0.8333, 0.1667, 0.4273], ["Si", 1.0, 0.5, 0.3852], ["Si", 0.1667, 0.8333, 0.3852], ["Si", 0.0, 0.0, 0.3852], ["Si", 0.1667, 0.3333, 0.3852], ["Si", 0.3333, 0.6667, 0.3852], ["Si", 0.3333, 0.1667, 0.3852], ["Si", 0.5, 0.5, 0.3852], ["Si", 0.6667, 0.8333, 0.3852], ["Si", 0.5, 1.0, 0.3852], ["Si", 0.6667, 0.3333, 0.3852], ["Si", 0.8333, 0.6667, 0.3852], ["Si", 0.8333, 0.1667, 0.3852], ["C", 0.1667, 0.6667, 0.3712], ["C", 0.3333, 0.0, 0.3712], ["C", 0.1667, 0.1667, 0.3712], ["C", 0.3333, 0.5, 0.3712], ["C", 0.5, 0.8333, 0.3712], ["C", 0.5, 0.3333, 0.3712], ["C", 0.6667, 0.6667, 0.3712], ["C", 0.8333, 0.0, 0.3712], ["C", 0.6667, 0.1667, 0.3712], ["C", 0.8333, 0.5, 0.3712], ["C", 0.0, 0.8333, 0.3712], ["C", 0.0, 0.3333, 0.3712], ["H", 0.1667, 0.6667, 0.3474], ["H", 0.3333, 0.0, 0.3474], ["H", 0.1667, 0.1667, 0.3474], ["H", 0.3333, 0.5, 0.3474], ["H", 0.5, 0.8333, 0.3474], ["H", 0.5, 0.3333, 0.3474], ["H", 0.6667, 0.6667, 0.3474], ["H", 0.8333, 0.0, 0.3474], ["H", 0.6667, 0.1667, 0.3474], ["H", 0.8333, 0.5, 0.3474], ["H", 0.0, 0.8333, 0.3474], ["H", 0.0, 0.3333, 0.3474], ["Si", 0.998, 0.4997, 0.9977], ["Si", 0.1673, 0.8388, 0.9971], ["Si", 0.001, 0.0014, 0.0004], ["Si", 0.1652, 0.3361, 0.0008], ["Si", 0.3388, 0.6661, 0.9981], ["Si", 0.3344, 0.1691, 0.9988], ["Si", 0.4998, 0.4991, 0.0002], ["Si", 0.6655, 0.8343, 0.0017], ["Si", 0.5007, 0.0026, 0.9989], ["Si", 0.6707, 0.3361, 0.0009], ["Si", 0.8366, 0.6685, 0.001], ["Si", 0.8329, 0.1659, 0.0022], ["C", 0.1689, 0.6685, 0.0104], ["C", 0.3342, 0.0022, 0.0126], ["C", 0.1675, 0.1679, 0.0134], ["C", 0.3352, 0.5008, 0.0143], ["C", 0.4993, 0.8351, 0.0135], ["C", 0.5013, 0.3341, 0.0133], ["C", 0.6662, 0.6669, 0.0137], ["C", 0.834, 0.9996, 0.0146], ["C", 0.6668, 0.1669, 0.0148], ["C", 0.8356, 0.5019, 0.0143], ["C", 0.0025, 0.8363, 0.014], ["C", 0.9977, 0.3343, 0.0142], ["Si", 0.167, 0.667, 0.0544], ["Si", 0.3333, 0.0002, 0.0551], ["Si", 0.167, 0.1665, 0.0556], ["Si", 0.3338, 0.5003, 0.0559], ["Si", 0.4991, 0.8334, 0.0557], ["Si", 0.4998, 0.3333, 0.0557], ["Si", 0.666, 0.6662, 0.0559], ["Si", 0.8336, 0.9996, 0.0564], ["Si", 0.6664, 0.1666, 0.0562], ["Si", 0.8342, 0.5, 0.0559], ["Si", 0.0011, 0.8341, 0.0557], ["Si", 0.9992, 0.3339, 0.0559], ["C", 0.1667, 0.5, 0.0698], ["C", 0.3333, 0.8333, 0.0698], ["C", 0.1667, 1.0, 0.0698], ["C", 0.3333, 0.3333, 0.0698], ["C", 0.5, 0.6667, 0.0698], ["C", 0.5, 0.1667, 0.0698], ["C", 0.6667, 0.5, 0.0698], ["C", 0.8333, 0.8333, 0.0698], ["C", 0.6667, 1.0, 0.0698], ["C", 0.8333, 0.3333, 0.0698], ["C", 0.0, 0.6667, 0.0698], ["C", 0.0, 0.1667, 0.0698], ["Si", 0.1667, 0.5, 0.1119], ["Si", 0.3333, 0.8333, 0.1119], ["Si", 0.1667, 1.0, 0.1119], ["Si", 0.3333, 0.3333, 0.1119], ["Si", 0.5, 0.6667, 0.1119], ["Si", 0.5, 0.1667, 0.1119], ["Si", 0.6667, 0.5, 0.1119], ["Si", 0.8333, 0.8333, 0.1119], ["Si", 0.6667, 1.0, 0.1119], ["Si", 0.8333, 0.3333, 0.1119], ["Si", 0.0, 0.6667, 0.1119], ["Si", 0.0, 0.1667, 0.1119], ["C", 0.1667, 0.6667, 0.1259], ["C", 0.3333, 0.0, 0.1259], ["C", 0.1667, 0.1667, 0.1259], ["C", 0.3333, 0.5, 0.1259], ["C", 0.5, 0.8333, 0.1259], ["C", 0.5, 0.3333, 0.1259], ["C", 0.6667, 0.6667, 0.1259], ["C", 0.8333, 0.0, 0.1259], ["C", 0.6667, 0.1667, 0.1259], ["C", 0.8333, 0.5, 0.1259], ["C", 0.0, 0.8333, 0.1259], ["C", 0.0, 0.3333, 0.1259], ["Si", 0.1667, 0.6667, 0.1679], ["Si", 0.3333, 0.0, 0.1679], ["Si", 0.1667, 0.1667, 0.1679], ["Si", 0.3333, 0.5, 0.1679], ["Si", 0.5, 0.8333, 0.1679], ["Si", 0.5, 0.3333, 0.1679], ["Si", 0.6667, 0.6667, 0.1679], ["Si", 0.8333, 0.0, 0.1679], ["Si", 0.6667, 0.1667, 0.1679], ["Si", 0.8333, 0.5, 0.1679], ["Si", 0.0, 0.8333, 0.1679], ["Si", 0.0, 0.3333, 0.1679], ["C", 1.0, 0.5, 0.1817], ["C", 0.1667, 0.8333, 0.1817], ["C", 0.0, 0.0, 0.1817], ["C", 0.1667, 0.3333, 0.1817], ["C", 0.3333, 0.6667, 0.1817], ["C", 0.3333, 0.1667, 0.1817], ["C", 0.5, 0.5, 0.1817], ["C", 0.6667, 0.8333, 0.1817], ["C", 0.5, 1.0, 0.1817], ["C", 0.6667, 0.3333, 0.1817], ["C", 0.8333, 0.6667, 0.1817], ["C", 0.8333, 0.1667, 0.1817], ["Si", 1.0, 0.5, 0.2238], ["Si", 0.1667, 0.8333, 0.2238], ["Si", 0.0, 0.0, 0.2238], ["Si", 0.1667, 0.3333, 0.2238], ["Si", 0.3333, 0.6667, 0.2238], ["Si", 0.3333, 0.1667, 0.2238], ["Si", 0.5, 0.5, 0.2238], ["Si", 0.6667, 0.8333, 0.2238], ["Si", 0.5, 1.0, 0.2238], ["Si", 0.6667, 0.3333, 0.2238], ["Si", 0.8333, 0.6667, 0.2238], ["Si", 0.8333, 0.1667, 0.2238], ["C", 0.1667, 0.6667, 0.2378], ["C", 0.3333, 0.0, 0.2378], ["C", 0.1667, 0.1667, 0.2378], ["C", 0.3333, 0.5, 0.2378], ["C", 0.5, 0.8333, 0.2378], ["C", 0.5, 0.3333, 0.2378], ["C", 0.6667, 0.6667, 0.2378], ["C", 0.8333, 0.0, 0.2378], ["C", 0.6667, 0.1667, 0.2378], ["C", 0.8333, 0.5, 0.2378], ["C", 0.0, 0.8333, 0.2378], ["C", 0.0, 0.3333, 0.2378], ["H", 0.1667, 0.6667, 0.2616], ["H", 0.3333, 0.0, 0.2616], ["H", 0.1667, 0.1667, 0.2616], ["H", 0.3333, 0.5, 0.2616], ["H", 0.5, 0.8333, 0.2616], ["H", 0.5, 0.3333, 0.2616], ["H", 0.6667, 0.6667, 0.2616], ["H", 0.8333, 0.0, 0.2616], ["H", 0.6667, 0.1667, 0.2616], ["H", 0.8333, 0.5, 0.2616], ["H", 0.0, 0.8333, 0.2616], ["H", 0.0, 0.3333, 0.2616], ["Al", 0.8345, 0.495, 0.6613], ["O", 0.9754, 0.8878, 0.7838], ["O", 0.2601, 0.3163, 0.9192], ["O", 0.6397, 0.0537, 0.7985], ["Sc", 0.3329, 0.8228, 0.675], ["O", 0.1891, 0.1807, 0.8088], ["O", 0.1861, 0.7871, 0.742], ["O", 0.5303, 0.3447, 0.9091], ["O", 0.7002, 0.7144, 0.9212], ["O", 0.3662, 0.3877, 0.8594], ["Sc", 0.2146, 0.4782, 0.9322], ["Al", 0.177, 0.014, 0.6668], ["O", 0.0371, 0.9138, 0.7007], ["O", 0.4185, 0.5933, 0.9109], ["Al", 0.8962, 0.4334, 0.9271], ["O", 0.8616, 0.911, 0.8373], ["Al", 0.0185, 0.0827, 0.7064], ["O", 0.1728, 0.3569, 0.6459], ["Al", 0.327, 0.3462, 0.6711], ["O", 0.5173, 0.0196, 0.9626], ["O", 0.3091, 0.6589, 0.6454], ["O", 0.4213, 0.1906, 0.8301], ["O", 0.2263, 0.9215, 0.8003], ["Al", 0.5054, 0.5404, 0.7756], ["O", 0.6216, 0.9304, 0.7463], ["Al", 0.4157, 0.336, 0.938], ["O", 0.6772, 0.3401, 0.6448], ["O", 0.4513, 0.6408, 0.7447], ["O", 0.3564, 0.4995, 0.8033], ["O", 0.6781, 0.3267, 0.9648], ["Al", 0.5742, 0.7789, 0.7206], ["O", 0.1587, 0.6248, 0.6941], ["Al", 0.5938, 0.8773, 0.7854], ["O", 0.9424, 0.5682, 0.7538], ["Sc", 0.5236, 0.1813, 0.6741], ["Al", 0.1801, 0.5075, 0.668], ["O", 0.1591, 0.348, 0.9658], ["O", 0.2305, 0.068, 0.75], ["O", 0.5912, 0.8091, 0.8708], ["Al", 0.367, 0.3366, 0.8207], ["O", 0.7565, 0.3532, 0.8017], ["O", 0.4671, 0.4699, 0.6458], ["O", 0.035, 0.1726, 0.7379], ["Al", 0.2405, 0.248, 0.8836], ["O", 0.4384, 0.8048, 0.8101], ["O", 0.8352, 0.9949, 0.6928], ["Al", 0.2915, 0.6108, 0.8159], ["O", 0.3384, 0.6368, 0.8544], ["O", 0.554, 0.1895, 0.7464], ["O", 0.6877, 0.8493, 0.6463], ["Al", 0.2914, 0.4779, 0.7334], ["O", 0.9908, 0.4918, 0.9612], ["Al", 0.6579, 0.1099, 0.7345], ["O", 0.9879, 0.005, 0.9631], ["O", 0.6482, 0.6066, 0.8684], ["Al", 0.6754, 0.4795, 0.8885], ["O", 0.8453, 0.6691, 0.9659], ["Sc", 0.7839, 0.8406, 0.8814], ["Sc", 0.4736, 0.1793, 0.8721], ["Al", 0.8233, 0.7911, 0.8067], ["O", 0.8375, 0.6539, 0.6456], ["O", 0.8377, 0.185, 0.8467], ["O", 0.3376, 0.1626, 0.6453], ["O", 0.5474, 0.4385, 0.8036], ["Sc", 0.153, 0.9963, 0.9323], ["O", 0.1271, 0.4642, 0.7448], ["Al", 0.5368, 0.672, 0.9417], ["O", 0.2856, 0.4627, 0.6942], ["O", 0.9797, 0.8577, 0.9098], ["O", 0.4553, 0.986, 0.8563], ["O", 0.4994, 0.4983, 0.9622], ["Al", 0.6696, 0.1725, 0.9492], ["O", 0.5193, 0.8449, 0.6905], ["Al", 0.0936, 0.6044, 0.7319], ["O", 0.6495, 0.1221, 0.6951], ["Sc", 0.0487, 0.7103, 0.79], ["O", 0.1354, 0.6068, 0.8056], ["O", 0.3679, 0.659, 0.962], ["O", 0.1806, 0.8567, 0.6463], ["Sc", 0.9926, 0.1276, 0.8296], ["O", 0.3354, 0.1808, 0.9618], ["Al", 0.4699, 0.594, 0.8729], ["O", 0.0111, 0.9801, 0.6453], ["Al", 0.9908, 0.2821, 0.7571], ["O", 0.7553, 0.2506, 0.9157], ["Al", 0.8554, 0.7038, 0.9294], ["O", 0.3146, 0.0012, 0.6939], ["O", 0.6152, 0.4835, 0.7471], ["O", 0.8269, 0.0203, 0.9097], ["Al", 0.7015, 0.4584, 0.8234], ["O", 0.6535, 0.7465, 0.7887], ["Sc", 0.4285, 0.0226, 0.8129], ["O", 0.0671, 0.1903, 0.8704], ["O", 0.8414, 0.6366, 0.8134], ["Al", 0.6907, 0.0041, 0.6711], ["Al", 0.793, 0.2153, 0.8111], ["O", 0.4796, 0.3442, 0.6953], ["O", 0.7836, 0.4945, 0.6973], ["Al", 0.8279, 0.9938, 0.9475], ["Al", 0.1837, 0.9283, 0.7246], ["O", 0.9923, 0.4919, 0.6466], ["O", 0.6728, 0.3727, 0.8585], ["O", 0.4979, 0.0018, 0.6462], ["O", 0.836, 0.5472, 0.9108], ["O", 0.6694, 0.6945, 0.7034], ["Sc", 0.7492, 0.3979, 0.7583], ["O", 0.3455, 0.3766, 0.7544], ["O", 0.8133, 0.1415, 0.9649], ["O", 0.6684, 0.8402, 0.9643], ["O", 0.8075, 0.1442, 0.6455], ["O", 0.0325, 0.4162, 0.9074], ["Al", 0.1542, 0.0286, 0.7865], ["Al", 0.4634, 0.8278, 0.8519], ["Sc", 0.8318, 0.8209, 0.6736], ["O", 0.8237, 0.2601, 0.745], ["O", 0.2773, 0.1055, 0.8925], ["O", 0.1866, 0.1733, 0.6864], ["Sc", 0.4088, 0.2518, 0.7376], ["Al", 0.6395, 0.517, 0.7087], ["O", 0.9507, 0.2306, 0.7945], ["Sc", 0.9004, 0.2152, 0.8886], ["O", 0.1664, 0.8649, 0.9613]]}, "definitions": "The barrier for holes is the channel's valence edge less the insulator's, and that for electrons is the insulator's conduction edge less the channel's. By our own rule, the glass's valence edge passes over one filled level for every 20 anions, which in oxides usually puts it 0.2 to 0.7 eV under the highest, and with nitrogen can put it further. Its conduction edge passes over up to as many empty levels that are spread over fewer than ten atoms.", "run_times": ["r²SCAN and HSE06 on the channel's crystal (8 atoms): 8 s on 16 vCPUs (Intel Xeon).", "melt, quench and vibrations of the glass with PET-MAD, 6 runs (115 atoms): 1,125 to 2,298 s each on 4 vCPUs (AMD EPYC, Intel Xeon).", "r²SCAN relaxation of the glass in the DFT code, 6 runs (115 atoms): 76 to 217 s each on 16 vCPUs (AMD EPYC, Intel Xeon).", "levels of the glass in the DFT code, once with HSE06 and twice with dielectric-dependent PBE0, 6 runs (115 atoms): 185 to 466 s each on 16 vCPUs (AMD EPYC, Intel Xeon).", "melt and quench of the insulator on the channel with PET-MAD, 10 runs (290 atoms): 690 to 1,707 s each on 16 vCPUs (AMD EPYC, Intel Xeon).", "r²SCAN relaxation of the stack in the DFT code, 10 runs (386 atoms): 160 to 316 s each on 16 vCPUs (AMD EPYC, Intel Xeon)."]}